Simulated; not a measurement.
{"series": "Guests making the same hops into vacancies of amorphous Ta₃₆Si₁₄N₅₀, in which only the guest changes", "guest": "Ge", "host": "amorphous Ta₃₆Si₁₄N₅₀", "what": "One Ge atom on a site of Ta, hopping into a vacancy of that site's element beside it. A real glass needn't diffuse by vacancies, which can close up, above all when it's warm.", "method": "Plane-wave PAW DFT in our DFT code, in neutral cells at the host's own lattice, with a Gaussian smearing of 0.1 eV and no vibrational terms. r²SCAN relaxed the atoms to about 0.025 eV/Å, and ran climbing-image elastic bands to 0.06, at the one k-point (¼, ¼, ¼) and without the program's default test that a top has only one unstable direction. Its energies are single points with a search for lower electronic states, on a shifted 2×2×2 mesh, with a smooth cutoff centred on 510 eV, and are extrapolated to no smearing. PBEsol and RPBE have the same structures, scaled to the host's volume in that functional, with no relaxation or search of their own, so a very low barrier can come out negative. They start from r²SCAN's state, or for a foreign guest from V to Ni afresh, with a moment on it.", "search": "The learned potential PET-MAD-S 1.6 tried 24 random vacancies, each with up to three of its nearest like atoms. 20 stayed open at both ends of a hop with a barrier, and each took its easiest such hop. r²SCAN ran 12 of them for the host's own atom, and these are among those that it confirmed. So they aren't a fair sample of all its sites, and probably favour that atom over a guest. A guest starts from that atom's band. The potential also relaxed three bowed paths for it, and r²SCAN ran the lowest that went another way, if that was about as low. Other neighbours' hops, and the vacancy's way back round the guest, weren't tried.", "definitions": "The substitution energy is that of exchanging a host atom for the guest, with both elements as reservoirs. It and the binding count from any lower state to which the host relaxed once its atom was put back (host_settled_by_eV). A vacancy's formation energy is against its own element too. The binding is positive where the guest makes the vacancy cheaper to form. The barrier is the path's top over its start. The activation over the host's own atom is the guest's barrier, less that atom's on the same hop and less the binding. An element's reference is its crystal, relaxed in each functional: diamond-type Ge; body-centred cubic Ta. A rate is (kT/h) exp(−barrier/kT), with that prefactor assumed, for a guest that is already at the start. It ignores the hop back, and so is no rate of diffusion. Neighbours lie within 0.45 Å of the sum of the two covalent radii. Charges and volumes are Bader's, and are null where the program warned of unstable basins at or beside the guest, and for Be, whose charges proved erratic. Moments are Hirshfeld's, and in a host that is otherwise no magnet a small one on the cell alone may be an artefact. atoms_near lists those within 3.6 Å of the guest, by their x, y and z from it in Å. band is at the one k-point, and gives each image's distance of the guest from its start in Å, and its energy in eV. Of the other bands, an unfinished one was usually stopped as too high, so its top is no saddle, and one to no well ends under 0.05 eV below its top. band's_warnings are the program's own codes. estimated_change_at_a_relaxed_volume_eV comes from the pressures and the bulk modulus, and isn't included in any value.", "lab_check": "This sort of host hasn't been checked. In metallic glasses, changes between guests in the main method's mean activation over the host's own atom missed those in measured activation energies of diffusion by 105% of their size.", "known_errors": "Sites differ, and one guest's barriers in one host scatter by a median 60% of their mean. A missed path leaves a barrier too high. Twice as many bowed paths from another seed moved 48 barriers by a mean of 0.000 eV (0.0% of their mean size). Going from the one k-point to the mesh moved 1309 barriers of voids and vacancies by a mean of 0.05 eV (5% of their mean size), and a 3×3×3 mesh then moved 16 voids' barriers by a mean of 0.02 eV (1% of their mean size). VASP's r²SCAN, on the same structures, differed from 23 barriers by a mean of 0.005 eV (0.5% of their mean size). The test of a top's order left 13 voids' barriers unchanged, 12 of them in metallic glasses. Three more, in trial cells of nitrides, gave no comparison, as the repeat found a lower start. No larger cell was tried.", "the_host": {"cells": "3 periodic cells with no surface, chosen from four or five for a low energy and no strong Bragg peak, though so small a cell can be partly ordered or demixed. Learned potentials quenched them from the melt (NEP89, under 1 GPa, at about 500 K/ps; PET-MAD-S 1.6 at about 200 K/ps), with springs to keep hot anions from pairing. The learned PET-MAD-S 1.6 annealed each briefly and kept whichever of 320 or more local disturbances, swaps of unlike atoms among them, lowered it, and r²SCAN relaxed it to about zero stress. Such a glass can still settle further, and a deposited film can be more porous, less pure or crystalline.", "atoms_in_a_cell": {"N": 56, "Si": 16, "Ta": 40}, "in_r²SCAN_without_spin": {"density_g_cm3": 10.23, "one_cell's_rough_bulk_modulus_GPa": 190, "states_at_the_Fermi_level_per_eV_and_atom": 0.2}}, "over_the_hops": {"on_Ta_sites": {"substitution_energy_eV": {"count": 1, "mean": {"r²SCAN": 2.14, "PBEsol": 1.98, "RPBE": 2.0}, "methods'_agreement_beyond_0.05_eV": {"on_each_member's_sign": {"agree": 1, "disagree": 0}}}, "binding_to_the_vacancy_eV": {"count": 1, "mean": {"r²SCAN": -0.04, "PBEsol": -0.03, "RPBE": -0.01}, "methods'_agreement_beyond_0.05_eV": {"on_each_member's_sign": {"agree": 0, "disagree": 0, "too_close_to_tell": 1}}}, "barrier_eV": {"count": 1, "mean": {"r²SCAN": 1.05, "PBEsol": 0.81, "RPBE": 0.81}, "methods'_agreement_beyond_0.05_eV": {"on_each_member's_sign": {"agree": 1, "disagree": 0}}}, "activation_over_the_host's_own_atom_eV": {"count": 1, "mean": {"r²SCAN": 0.08, "PBEsol": -0.14, "RPBE": -0.2}, "methods'_agreement_beyond_0.05_eV": {"on_each_member's_sign": {"agree": 0, "disagree": 1}}}}}, "hops": [{"hop": 1, "cell": 2, "between_sites_of": "Ta", "barrier_eV": {"r²SCAN": 1.05, "PBEsol": 0.81, "RPBE": 0.81}, "end_over_start_eV": {"r²SCAN": 0.14, "PBEsol": 0.06, "RPBE": 0.2}, "substitution_energy_eV": {"r²SCAN": 2.14, "PBEsol": 1.98, "RPBE": 2.0}, "binding_to_the_vacancy_eV": {"r²SCAN": -0.04, "PBEsol": -0.03, "RPBE": -0.01}, "activation_over_the_host's_own_atom_eV": {"r²SCAN": 0.08, "PBEsol": -0.14, "RPBE": -0.2}, "barrier_of_the_host's_own_atom_eV": {"r²SCAN": 1.01, "PBEsol": 0.99, "RPBE": 1.01}, "vacancy's_formation_energy_with_no_guest_eV": {"r²SCAN": 2.25, "PBEsol": 2.56, "RPBE": 1.8}, "log10_of_the_hop's_rate_per_s": {"100 °C": {"r²SCAN": -1.2, "PBEsol": 1.9, "RPBE": 2.0, "spread": 3.2}, "400 °C": {"r²SCAN": 5.3, "PBEsol": 7.1, "RPBE": 7.1, "spread": 1.8}}, "in_r²SCAN": {"with_no_vacancy": {"distance_from_the_site_Å": 0.3, "neighbours": {"N": {"count": 3, "shortest_Å": 1.91, "mean_Å": 1.99}, "Ta": {"count": 6, "shortest_Å": 2.64, "mean_Å": 2.94}}, "charge_e": 0.95, "volume_Å³": 12.2, "moment_μB": 0.0}, "at_the_start": {"neighbours": {"N": {"count": 3, "shortest_Å": 1.91, "mean_Å": 1.97}, "Ta": {"count": 4, "shortest_Å": 2.73, "mean_Å": 3.09}}, "charge_e": 1.24, "volume_Å³": 12.5, "moment_μB": 0.0, "atoms_near": "N 0.97 -1.43 0.82; N -1.43 0.89 0.99; N -1.21 -1.15 -1.16; Ta 1.92 1.88 0.51; N -0.89 1.57 -2.10; N 1.12 -0.74 -2.62; Si 0.25 -2.94 0.60; Ta 2.59 -0.63 1.48; N 1.54 0.69 2.64; N 0.24 3.02 0.84; Si -1.47 2.65 0.99; Ta 2.53 0.57 -1.96; N -1.14 -2.69 1.57; Ta -2.38 0.30 -2.31; Ta -3.31 0.46 0.70; N 1.86 2.48 -1.49; Ta -0.30 -2.04 -2.81; N 0.35 -3.39 -1.07"}, "at_the_top": {"neighbours": {"N": {"count": 2, "shortest_Å": 1.98, "mean_Å": 2.04}, "Ta": {"count": 3, "shortest_Å": 3.01, "mean_Å": 3.13}}, "charge_e": 1.15, "volume_Å³": 15.9, "moment_μB": 0.0, "atoms_near": "N 1.36 -1.31 -0.58; N 1.59 0.93 1.01; N -0.63 0.09 2.37; N -0.97 -2.29 0.01; N -1.83 1.66 0.32; Si 0.40 -2.66 -0.98; Si 0.75 1.06 2.60; Ta 2.98 -0.38 -0.23; Ta 1.91 2.18 -0.99; Ta -2.55 0.58 2.04; N 0.22 3.23 -0.76; N -1.48 -0.93 -2.83; Ta -3.27 0.87 -0.81; Si -1.49 3.16 -0.52"}, "moving_most_across_the_top": "the guest", "at_the_end": {"neighbours": {"N": {"count": 5, "shortest_Å": 1.87, "mean_Å": 1.99}, "Si": {"count": 2, "shortest_Å": 2.7, "mean_Å": 2.73}, "Ta": {"count": 2, "shortest_Å": 3.05, "mean_Å": 3.14}}, "charge_e": 2.05, "volume_Å³": 9.1, "moment_μB": 0.0}, "jump_Å": 2.08, "neighbours_left_behind": 4, "other_atoms_that_moved_over_1_Å": [], "band": [[0.0, 0.0], [0.3, 0.19], [0.8, 0.3], [1.1, 0.56], [1.6, 0.97], [1.9, 0.82], [2.1, 0.77], [2.1, 0.4], [2.1, 0.09]], "moved_with_spin": false, "rise_in_the_cell's_pressure_from_start_to_top_GPa": 0.31, "estimated_change_at_a_relaxed_volume_eV": {"barrier": 0.0}}}], "run_times": ["r²SCAN relaxations and elastic bands in our DFT code, for a hop into a vacancy (111 atoms): 35 s on one H200.", "searches for lower electronic states, and single points in r²SCAN, PBEsol and RPBE, in our DFT code, 3 runs (111 to 112 atoms): 42 to 115 s each on one H200.", "a search for paths on the learned potential PET-MAD-S 1.6 (111 atoms): 427 s on 4 vCPUs (Intel Xeon).", "r²SCAN relaxations and elastic bands in our DFT code, for a hop into a vacancy (111 atoms): 1,601 s on 16 vCPUs (Intel Xeon Platinum 8488C).", "searches for lower electronic states, and single points in r²SCAN, PBEsol and RPBE, in our DFT code, 2 runs (111 to 112 atoms): 43 to 109 s each on one H100.", "r²SCAN relaxations in our DFT code, of a guest on the host's site (112 atoms): 391 s on 8 vCPUs (Intel Xeon).", "searches for lower electronic states, and single points in r²SCAN, PBEsol and RPBE, in our DFT code (112 atoms): 1,255 s on 16 vCPUs (Intel Xeon 6975P-C).", "r²SCAN relaxation of an element's crystal in our DFT code, 2 runs (1 to 2 atoms): 7 to 11 s each on 8 vCPUs (AMD EPYC).", "PBEsol relaxation of an element's crystal in our DFT code, 2 runs (1 to 2 atoms): 6 to 8 s each on 8 vCPUs (AMD EPYC).", "RPBE relaxation of an element's crystal in our DFT code, 2 runs (1 to 2 atoms): 7 to 9 s each on 8 vCPUs (AMD EPYC)."]}